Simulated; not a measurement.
{"material": "TiC", "structure_type": "rock salt", "space_group": "Fm-3m (225)", "method": "Plane-wave PAW DFT, on a perfect, fully ordered crystal. r²SCAN, PBEsol and RPBE each relaxed it at 0 K within its space group, and searched its primitive cell for a lower electronic or magnetic state. Each keeps its own lattice. The main method is r²SCAN, whose lattice and moments any further method takes, with no such search. Spin–orbit coupling is left out unless it's named. Each film or square line is a flawless single crystal at 295 K, with the bulk's bands, and with walls that are assumed to scatter every electron diffusely. Grain boundaries, liners, surface states and confinement are left out, so the narrowest widths only show that model's limit. It's solved in the relaxation-time approximation, in which each state takes the transport time of the nearest patch of the Fermi surface in the bulk's full Boltzmann solution for scattering by phonons. A mean is over 192 evenly spread orientations, as for long grains in series.", "lab_check": "This model passed its lab check on elemental metals' films. With diffuse faces the main method differed from 16 measured rises in resistivity of thin single-crystal films, of 6 elemental metals and nearly all from one laboratory, by 39% on average (12 too low), where our limit for passing is 50%, and gave about half of the one magnet's. It differed from 12 less certain values by a factor of 1.5 on average. An earlier study of this model missed a stricter limit on more films. Lines are unchecked. No compound has a firm check.", "conventional_cell_by_method": {"r²SCAN": {"a_A": 4.3276}, "PBEsol": {"a_A": 4.2931}, "RPBE": {"a_A": 4.3593}}, "primitive_cell_in_r²SCAN": {"vectors_A": [[0.0, 2.1638, 2.1638], [2.1638, 0.0, 2.1638], [2.1638, 2.1638, 0.0]], "fractional_sites": [["Ti", 0.0, 0.0, 0.0], ["C", 0.5, 0.5, 0.5]]}, "largest_difference_from_a_fuller_solution_on_the_Cartesian_axes_at_5_to_20_nm_percent": {"r²SCAN": 1.0, "PBEsol": 1.2, "RPBE": 0.7}, "widths_nm": [2, 3, 4, 5, 7, 10, 15, 20, 30, 50], "mean_resistivity_uohm_cm": {"r²SCAN": {"bulk": 11.5, "film": [59.0, 45.1, 37.7, 33.0, 27.4, 23.0, 19.3, 17.3, 15.3, 13.7], "line": [127.0, 89.0, 69.9, 58.4, 45.1, 35.1, 27.1, 23.1, 19.1, 15.9]}, "PBEsol": {"bulk": 12.1, "film": [59.5, 45.8, 38.4, 33.8, 28.2, 23.7, 20.0, 18.0, 16.0, 14.4], "line": [127.0, 89.7, 70.7, 59.2, 46.0, 35.9, 27.9, 23.9, 19.8, 16.6]}, "RPBE": {"bulk": 13.7, "film": [62.5, 48.2, 40.6, 35.8, 30.0, 25.4, 21.6, 19.6, 17.5, 15.9], "line": [130.0, 92.0, 72.7, 61.1, 47.7, 37.5, 29.4, 25.4, 21.3, 18.1]}}, "least_and_most_of_the_orientations_tried_in_r²SCAN_uohm_cm": {"film": {"5 nm": [26.2, 36.5], "10 nm": [19.8, 24.7], "20 nm": [15.9, 18.2]}, "line": {"5 nm": [41.2, 61.1], "10 nm": [27.7, 36.3], "20 nm": [20.1, 23.7]}}, "by_top_face_in_r²SCAN_uohm_cm": {"(001), with the current along [110]": {"film": {"5 nm": 26.2, "10 nm": 19.9, "20 nm": 16.0}, "line": {"5 nm": 59.1, "10 nm": 35.6, "20 nm": 23.4}}, "(001), with the current at right angles to [110]": {"film": {"5 nm": 26.2, "10 nm": 19.9, "20 nm": 16.0}, "line": {"5 nm": 59.1, "10 nm": 35.6, "20 nm": 23.4}}, "(110), with the current along [1-10]": {"film": {"5 nm": 33.9, "10 nm": 23.9, "20 nm": 18.0}, "line": {"5 nm": 59.1, "10 nm": 35.6, "20 nm": 23.4}}, "(110), with the current at right angles to [1-10]": {"film": {"5 nm": 26.3, "10 nm": 19.8, "20 nm": 15.9}, "line": {"5 nm": 41.2, "10 nm": 27.7, "20 nm": 20.1}}, "(111), with the current along [10-1]": {"film": {"5 nm": 36.5, "10 nm": 24.7, "20 nm": 18.1}, "line": {"5 nm": 59.8, "10 nm": 36.1, "20 nm": 23.7}}, "(111), with the current at right angles to [10-1]": {"film": {"5 nm": 36.5, "10 nm": 24.7, "20 nm": 18.1}, "line": {"5 nm": 60.9, "10 nm": 35.9, "20 nm": 23.4}}}, "mean_resistivity_of_a_10_nm_line": {"range_across_methods_as_percent_of_their_mean": 6.6, "over_copper's_in_the_same_functional": {"r²SCAN": 4.32, "PBEsol": 4.47, "RPBE": 4.32}}, "mean_resistivity_of_a_5_nm_line": {"range_across_methods_as_percent_of_their_mean": 4.5, "over_copper's_in_the_same_functional": {"r²SCAN": 4.03, "PBEsol": 4.13, "RPBE": 3.96}}, "run_times": ["r²SCAN relaxation of the crystal, with a search for lower electronic states, in the DFT code (2 atoms): 16 s on 16 vCPUs (AMD EPYC).", "PBEsol relaxation of the crystal, with a search for lower electronic states, in the DFT code (2 atoms): 9 s on 32 vCPUs (AMD EPYC).", "RPBE relaxation of the crystal, with a search for lower electronic states, in the DFT code (2 atoms): 9 s on 32 vCPUs (AMD EPYC).", "r²SCAN phonons and phonon-limited resistivity, in the DFT code (2 atoms): 123 s on 32 vCPUs (AMD EPYC).", "PBEsol phonons and phonon-limited resistivity, in the DFT code (2 atoms): 275 s on 32 vCPUs (Intel Xeon).", "RPBE phonons and phonon-limited resistivity, in the DFT code (2 atoms): 119 s on 32 vCPUs (AMD EPYC)."]}